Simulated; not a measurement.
{"formula": "C3N3Cl3", "space_group": "C2/c", "property": "electric field gradients and quadrupole couplings", "method": {"name": "r²SCAN+rVV10", "program": "dft", "known_error": "In our tests on 74 crystals, 83 quadrupole couplings of various elements lay typically 10% from the measured ones, and within 25% four times in five, though small ones can be far off."}, "notes": ["The gradients are for atoms at rest. Vzz is the tensor's principal value of largest size. A coupling is the size of eQVzz/h, for the isotope's tabulated quadrupole moment Q (Stone, IAEA, INDC(NDS)-0833, 2021). A site's number counts its element's sites in the structure's order.", "The remaining notes are on the crystal's structure and ground state.", "In a crystal of molecules, the gap in r²SCAN+rVV10 was typically 35 to 45% narrower than by G₀W₀ in our tests."], "caution": "Some of these results are doubtful; see the notes after them.", "structure": {"cell": {"a": 12.795, "b": 7.375, "c": 7.32, "beta": 120.1}, "sites": [["C", "4e", 0, 0.1561, 0.25], ["C", "8f", 0.0899, 0.4162, 0.2615], ["N", "4e", 0, 0.5151, 0.25], ["N", "8f", 0.0958, 0.2368, 0.2613], ["Cl", "4e", 0, 0.9245, 0.25], ["Cl", "8f", 0.2094, 0.4671, 0.7768]], "relaxed_in": "r²SCAN+rVV10", "starting_structure": "a calculated one from the Materials Project"}, "values": {"sites": {"C1": {"Vzz_1e21_V_per_m2": -2.17, "asymmetry": 0.95}, "C2": {"Vzz_1e21_V_per_m2": -2.17, "asymmetry": 0.92}, "N1": {"Vzz_1e21_V_per_m2": -8.38, "asymmetry": 0.12, "isotope": "14N", "quadrupole_coupling_size_MHz": 4.14, "highest_NQR_line_MHz": 3.23}, "N2": {"Vzz_1e21_V_per_m2": -8.57, "asymmetry": 0.08, "isotope": "14N", "quadrupole_coupling_size_MHz": 4.23, "highest_NQR_line_MHz": 3.26}, "Cl1": {"Vzz_1e21_V_per_m2": 35.6, "asymmetry": 0.31, "Vzz_axis": "along b (towards a neighbouring C)", "isotope": "35Cl", "quadrupole_coupling_size_MHz": 70.3, "highest_NQR_line_MHz": 35.7}, "Cl2": {"Vzz_1e21_V_per_m2": 35.7, "asymmetry": 0.29, "Vzz_axis": "towards a neighbouring C", "isotope": "35Cl", "quadrupole_coupling_size_MHz": 70.6, "highest_NQR_line_MHz": 35.8}}}, "ground_state": {"method": "r²SCAN+rVV10", "program": "dft", "energy_above_hull_meV_per_atom": 103, "magnetic_order": "none"}, "notes_on_the_results": {"notes": ["By Löwdin's projections, Cl1's p orbital along the axis of Vzz holds 1.23 electrons, and the two across it 1.90 each on average; Cl2's p orbital along the axis of Vzz holds 1.23 electrons, and the two across it 1.91 each on average. These counts move charge from anions to cations, so they compare only between sites with like neighbours, and to about 0.03 electron. In our tests such counts followed large changes of a gradient, but not always those of about 10%.", "Where the asymmetry is near 1, Vzz's sign and axis say little."]}, "run_times": {"this_property": ["r²SCAN+rVV10 single point with electric field gradients (18 atoms, 5×5×5 k-mesh): 7 s on 16 vCPUs (AMD EPYC).", "r²SCAN+rVV10 single point (18 atoms, 5×5×5 k-mesh): 13 s on 16 vCPUs (Intel Xeon).", "Together these used 5.3 vCPU-minutes."]}}